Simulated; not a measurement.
{"material": "amorphous SiO₂/largely crystalline HfO₂ with an oxide layer of 75% Ti and 25% Ce", "family": "dipole layers between amorphous silica and largely crystalline hafnia", "design": {"dopant": "Ti", "codopant": "Ce", "share": 25}, "added_cations_1e14_per_cm2": {"Ce": 1.81, "Ti": 5.44}, "method": "Learned potentials made this structure. NEP89 quenched the two films, and PET-MAD relaxed them, and then, with every mass set to 25 u, melted the middle of the stack at 5000 K, held it at 3200 K for 4.5 ps, cooled it to 1400 K in 9 ps and then to 100 K, and relaxed it. r²SCAN at 500 eV (PAW, Γ point, dipole correction) then relaxed it for up to 12 steps, towards 0.12 eV/Å. Atoms tagged 0 stayed where the potentials put them, and those tagged 2 moved as one body. The undoped stacks' and crystalline oxides' values were calculated beforehand in the DFT code, with the same PAW files. A threshold shift is the vacuum step of a blank, which is the same stack with a layer of HfO₂, less this stack's.", "check_against_measurements": "This method missed its check: for six elements, differences between mean shifts were 0.32 V off, where 0.25 was allowed and predicting no change gives 0.44. That supports a large change's direction, and not its size. The other quantities are unchecked. No measured shift was compared for Ce. Measured with Ti alone, in other stacks: about +0.25 V for 1 nm of its oxide (Maeng et al., Applied Physics Letters 96, 082905, 2010).", "limits": "There is no silicon channel, gate metal or fixed charge, and the layer was put at the interface by hand. The potentials have no explicit long-range electrostatics. PET-MAD's energies favour large dipoles more than r²SCAN's do, so it probably exaggerates differences between layers. The slab's free faces can set its gap. The melt's height is fixed by an assumed volume for each oxide, which the added thickness mostly repeats.", "note": "This is one small glass. Its step scatters from glass to glass by 0.6 to 1.2 V, depending on the layer, so only the mean of many is a prediction. A state's shares are as the DFT code divides it among the atoms, and another division would give other shares.", "zero_of_the_shifts": "The blank only adds HfO₂ to HfO₂, which should shift nothing, yet its vacuum step lies 0.26 ± 0.05 V from that of the stack with no layer, for an unknown cause. So the zero of these shifts is unsure by about that much, and those from the blank were mostly more negative than the measured ones.", "threshold_shift_of_all_cells_V": {"mean": -0.278, "standard_error": 0.061, "cells": 122, "mean_from_the_stack_with_no_layer": -0.015}, "r2SCAN": {"vacuum_step_hafnia_less_silica_eV": -1.089, "slab_gap_eV": 1.397, "highest_filled_state_shares": {"O": 0.96, "Si": 0.0, "Hf": 0.04, "Ti": 0.0, "Ce": 0.0}, "lowest_empty_state_shares": {"O": 0.04, "Si": 0.0, "Hf": 0.0, "Ti": 0.0, "Ce": 0.95}, "threshold_shift_V": -0.201, "largest_force_left_eV_per_angstrom": 0.095, "dopants": {"Ce": {"effective_coordination_number": 4.57, "oxygen_bond_angstrom": 2.214, "share_of_its_oxygens_on_Si": 0.36, "share_of_its_oxygens_on_Hf": 0.82}, "Ti": {"effective_coordination_number": 4.04, "oxygen_bond_angstrom": 1.85, "share_of_its_oxygens_on_Si": 0.19, "share_of_its_oxygens_on_Hf": 0.62}}, "Si_O_Si_bridges": 41, "oxygens_on_one_Si": 14, "O_O_bonds": 0}, "structure_from_the_learned_potentials": {"cell_angstrom": [10.5, 10.5, 29.0], "elements": "O Si O Si O O O Si Si Si Si O O O O O O O Si O O O O O O O O Si Si O O O Si Si Si Si O O O O O Si O Si Si O O Si O O O Si Si Si O O Si O O O O O O O O O O Si Si O O Si O O O Hf Hf O O O O Hf Hf O O Hf O O O Hf Hf O Hf O O O O O O Hf Hf Hf O Hf Hf O O O O O O O O O Hf Hf Hf O O O O Hf Hf O O O Hf O O Hf O Hf Hf O Hf O O O O Hf O O O O O O O O O Ti Ti O O Ti Ce O O O O Ti Ce O Ti Ti O O O O", "tags": "000111001000100001110011001000101100001100001110000111111100111110111110122111221122221221111121112222111211111111122221222222111121212122122222111111111111111111111111", "positions_angstrom": [[5.39, 8.342, 5.733], [2.246, 3.444, 5.817], [2.34, 6.485, 7.801], [2.568, 10.149, 12.181], [9.156, 5.166, 10.586], [8.374, 0.384, 13.987], [1.194, 2.421, 5.099], [0.856, 8.887, 6.315], [7.914, 4.338, 9.955], [4.861, 2.137, 6.431], [2.404, 6.354, 6.172], [0.125, 1.775, 7.424], [8.955, 8.322, 15.488], [1.341, 10.381, 5.878], [5.27, 7.155, 8.048], [6.27, 3.005, 6.443], [5.158, 4.375, 8.292], [3.29, 3.816, 9.984], [0.461, 0.694, 10.717], [5.416, 4.642, 13.186], [3.773, 2.955, 5.524], [7.704, 4.504, 8.327], [8.576, 10.43, 17.164], [2.969, 3.921, 12.673], [3.962, 6.274, 5.803], [1.108, 8.76, 7.913], [2.596, 7.918, 9.915], [6.443, 4.4, 7.296], [5.823, 9.786, 6.347], [7.312, 9.922, 5.758], [7.054, 0.352, 10.013], [1.628, 7.661, 5.577], [6.856, 5.011, 12.573], [6.822, 1.783, 10.692], [0.986, 2.712, 8.404], [5.941, 8.342, 8.904], [6.418, 5.698, 6.304], [5.719, 9.681, 7.975], [1.455, 9.938, 11.016], [10.301, 8.658, 17.94], [4.353, 1.982, 7.982], [0.433, 1.247, 5.921], [5.031, 0.62, 5.873], [8.786, 10.09, 6.31], [8.977, 8.852, 17.007], [5.147, 8.254, 10.328], [3.391, 8.702, 12.247], [1.553, 7.498, 8.814], [9.752, 8.802, 6.047], [9.444, 0.815, 5.459], [1.853, 4.984, 5.482], [2.904, 4.741, 11.286], [0.149, 5.218, 10.002], [3.77, 7.705, 10.97], [8.816, 5.576, 18.406], [9.569, 10.37, 10.333], [6.595, 7.414, 18.778], [5.462, 2.466, 10.205], [0.121, 3.906, 9.051], [8.699, 10.322, 7.926], [7.546, 8.463, 9.321], [6.739, 4.904, 10.947], [6.714, 1.648, 12.274], [0.264, 6.683, 9.324], [1.216, 1.663, 9.635], [2.088, 3.343, 7.416], [1.332, 5.112, 11.082], [8.262, 9.966, 9.42], [4.506, 3.149, 9.13], [8.06, 2.746, 10.232], [1.388, 5.797, 18.382], [5.295, 6.881, 6.447], [0.08, 2.097, 18.081], [7.759, 0.553, 23.897], [7.43, 9.303, 22.083], [7.424, 6.863, 15.054], [2.182, 0.081, 16.028], [0.555, 3.576, 14.093], [10.199, 0.558, 23.846], [4.902, 9.309, 21.887], [8.716, 2.645, 15.426], [1.965, 2.298, 13.261], [1.068, 4.053, 22.372], [2.508, 4.052, 23.899], [4.949, 7.557, 23.845], [8.904, 5.803, 23.472], [3.75, 4.19, 16.064], [7.758, 4.053, 23.901], [2.181, 2.303, 22.084], [1.952, 2.215, 19.12], [4.522, 2.11, 16.265], [2.993, 1.679, 14.861], [4.205, 9.66, 19.825], [0.61, 7.946, 13.244], [2.509, 0.552, 23.898], [5.441, 3.159, 17.808], [0.394, 7.487, 20.156], [3.441, 1.018, 19.798], [7.431, 2.304, 22.085], [3.653, 5.802, 23.473], [3.654, 9.301, 23.472], [6.318, 4.054, 22.373], [3.77, 6.134, 11.366], [4.177, 5.053, 17.859], [1.815, 7.758, 18.4], [2.181, 9.303, 22.084], [0.835, 3.737, 20.157], [8.809, 4.036, 20.288], [7.132, 7.61, 20.273], [0.23, 0.71, 15.733], [3.007, 8.102, 19.933], [7.834, 7.996, 17.851], [8.568, 0.43, 20.097], [4.898, 0.28, 16.86], [4.684, 8.794, 16.59], [1.067, 0.553, 22.373], [8.904, 2.303, 23.474], [10.199, 4.058, 23.842], [10.153, 2.31, 21.888], [8.158, 2.639, 18.266], [7.759, 7.553, 23.898], [1.068, 7.553, 22.37], [8.904, 9.303, 23.473], [2.508, 7.551, 23.896], [10.152, 9.312, 21.887], [10.152, 5.812, 21.887], [5.098, 2.343, 19.721], [5.768, 5.791, 15.555], [6.259, 3.888, 20.242], [9.54, 2.156, 19.903], [2.181, 5.802, 22.084], [10.367, 5.5, 19.663], [6.318, 7.553, 22.372], [5.875, 0.533, 20.213], [6.318, 0.552, 22.372], [5.441, 8.565, 18.585], [7.431, 5.802, 22.086], [10.2, 7.558, 23.843], [6.07, 5.908, 18.401], [3.654, 2.302, 23.474], [4.903, 2.309, 21.89], [4.948, 4.057, 23.845], [4.949, 0.554, 23.844], [4.902, 5.812, 21.889], [5.978, 2.116, 14.913], [6.276, 8.378, 15.592], [2.804, 9.507, 17.737], [3.53, 9.262, 15.051], [0.796, 0.88, 20.223], [7.611, 4.266, 18.887], [4.373, 5.211, 14.59], [1.747, 10.196, 13.633], [3.182, 6.541, 14.336], [9.405, 4.084, 14.477], [10.023, 9.629, 13.865], [7.962, 3.882, 13.195], [2.618, 1.72, 17.307], [8.968, 5.544, 15.359], [1.217, 8.649, 15.68], [9.414, 1.519, 16.767], [9.081, 9.026, 19.98], [3.606, 6.947, 17.363], [2.182, 8.096, 14.254], [7.398, 1.948, 13.908], [3.449, 3.713, 19.248], [0.337, 1.492, 12.133], [3.205, 1.093, 12.078], [7.319, 6.468, 13.128]]}, "structure_after_r2SCAN": {"cell_angstrom": [10.5, 10.5, 29.0], "elements": "O Si O Si O O O Si Si Si Si O O O O O O O Si O O O O O O O O Si Si O O O Si Si Si Si O O O O O Si O Si Si O O Si O O O Si Si Si O O Si O O O O O O O O O O Si Si O O Si O O O Hf Hf O O O O Hf Hf O O Hf O O O Hf Hf O Hf O O O O O O Hf Hf Hf O Hf Hf O O O O O O O O O Hf Hf Hf O O O O Hf Hf O O O Hf O O Hf O Hf Hf O Hf O O O O Hf O O O O O O O O O Ti Ti O O Ti Ce O O O O Ti Ce O Ti Ti O O O O", "tags": "000111001000100001110011001000101100001100001110000111111100111110111110122111221122221221111121112222111211111111122221222222111121212122122222111111111111111111111111", "positions_angstrom": [[5.39, 8.342, 5.733], [2.246, 3.444, 5.817], [2.34, 6.485, 7.801], [2.589, 10.041, 12.153], [9.168, 5.159, 10.586], [8.404, 0.185, 13.951], [1.194, 2.421, 5.099], [0.856, 8.887, 6.315], [7.938, 4.313, 9.952], [4.861, 2.137, 6.431], [2.404, 6.354, 6.172], [0.125, 1.775, 7.424], [9.028, 8.139, 15.461], [1.341, 10.381, 5.878], [5.27, 7.155, 8.048], [6.27, 3.005, 6.443], [5.158, 4.375, 8.292], [3.285, 3.766, 9.965], [0.482, 0.648, 10.71], [5.478, 4.449, 13.211], [3.773, 2.955, 5.524], [7.704, 4.504, 8.327], [8.662, 10.225, 17.171], [2.985, 3.816, 12.638], [3.962, 6.274, 5.803], [1.108, 8.76, 7.913], [2.628, 7.87, 9.902], [6.443, 4.4, 7.296], [5.823, 9.786, 6.347], [7.312, 9.922, 5.758], [7.064, 0.333, 9.987], [1.628, 7.661, 5.577], [6.919, 4.846, 12.617], [6.858, 1.765, 10.669], [0.986, 2.712, 8.404], [5.941, 8.342, 8.904], [6.418, 5.698, 6.304], [5.719, 9.681, 7.975], [1.474, 9.88, 10.981], [10.399, 8.458, 17.91], [4.353, 1.982, 7.982], [0.433, 1.247, 5.921], [5.031, 0.62, 5.873], [8.786, 10.09, 6.31], [9.074, 8.653, 16.986], [5.169, 8.216, 10.334], [3.41, 8.596, 12.231], [1.553, 7.498, 8.814], [9.752, 8.802, 6.047], [9.444, 0.815, 5.459], [1.853, 4.984, 5.482], [2.914, 4.674, 11.276], [0.162, 5.214, 10.008], [3.801, 7.622, 10.95], [8.901, 5.388, 18.414], [9.584, 10.331, 10.331], [6.703, 7.217, 18.757], [5.501, 2.465, 10.193], [0.121, 3.906, 9.051], [8.699, 10.322, 7.926], [7.551, 8.447, 9.31], [6.78, 4.822, 10.991], [6.777, 1.58, 12.248], [0.271, 6.683, 9.337], [1.208, 1.649, 9.634], [2.088, 3.343, 7.416], [1.35, 5.082, 11.081], [8.275, 9.944, 9.414], [4.526, 3.136, 9.128], [8.104, 2.716, 10.206], [1.446, 5.587, 18.364], [5.295, 6.881, 6.447], [0.18, 1.878, 18.062], [7.848, 0.345, 23.884], [7.52, 9.095, 22.07], [7.484, 6.644, 15.139], [2.255, -0.098, 16.014], [0.652, 3.447, 14.152], [10.289, 0.35, 23.833], [4.991, 9.102, 21.874], [8.809, 2.433, 15.393], [2.039, 2.179, 13.269], [1.158, 3.845, 22.359], [2.597, 3.844, 23.886], [5.038, 7.35, 23.832], [8.994, 5.595, 23.459], [3.809, 3.982, 16.061], [7.848, 3.845, 23.888], [2.271, 2.095, 22.071], [2.053, 2.006, 19.112], [4.604, 1.9, 16.258], [3.073, 1.502, 14.85], [4.307, 9.447, 19.829], [0.7, 7.795, 13.169], [2.598, 0.344, 23.885], [5.533, 2.952, 17.79], [0.464, 7.296, 20.135], [3.528, 0.796, 19.791], [7.52, 2.097, 22.072], [3.742, 5.595, 23.46], [3.743, 9.094, 23.459], [6.408, 3.847, 22.36], [3.809, 6.05, 11.348], [4.297, 4.834, 17.842], [1.92, 7.535, 18.399], [2.27, 9.095, 22.071], [0.92, 3.522, 20.137], [8.9, 3.83, 20.292], [7.265, 7.428, 20.242], [0.29, 0.499, 15.71], [3.104, 7.887, 19.926], [7.932, 7.773, 17.803], [8.667, 0.235, 20.112], [4.939, 0.067, 16.848], [4.723, 8.569, 16.578], [1.157, 0.345, 22.36], [8.994, 2.096, 23.461], [10.289, 3.851, 23.83], [10.243, 2.102, 21.875], [8.266, 2.437, 18.251], [7.849, 7.345, 23.885], [1.158, 7.346, 22.357], [8.993, 9.095, 23.46], [2.598, 7.344, 23.883], [10.242, 9.104, 21.874], [10.242, 5.604, 21.874], [5.191, 2.128, 19.713], [5.858, 5.534, 15.63], [6.352, 3.669, 20.228], [9.642, 1.954, 19.891], [2.27, 5.594, 22.071], [10.45, 5.293, 19.654], [6.408, 7.345, 22.359], [5.968, 0.322, 20.186], [6.407, 0.345, 22.359], [5.536, 8.355, 18.567], [7.521, 5.594, 22.073], [10.289, 7.35, 23.83], [6.171, 5.714, 18.417], [3.743, 2.094, 23.461], [4.993, 2.101, 21.877], [5.038, 3.849, 23.832], [5.039, 0.347, 23.831], [4.992, 5.604, 21.876], [6.069, 1.944, 14.911], [6.322, 8.161, 15.595], [2.853, 9.285, 17.699], [3.596, 9.09, 15.026], [0.876, 0.665, 20.201], [7.709, 4.06, 18.894], [4.45, 5.023, 14.624], [1.8, 10.057, 13.613], [3.3, 6.386, 14.342], [9.484, 3.916, 14.51], [10.094, 9.441, 13.848], [8.048, 3.729, 13.208], [2.71, 1.51, 17.3], [9.044, 5.345, 15.434], [1.268, 8.464, 15.608], [9.496, 1.319, 16.764], [9.195, 8.831, 19.957], [3.69, 6.733, 17.363], [2.266, 7.925, 14.213], [7.476, 1.771, 13.892], [3.542, 3.5, 19.222], [0.387, 1.411, 12.147], [3.245, 0.981, 12.06], [7.371, 6.294, 13.214]]}, "run_times": ["melt and quench of 2 cells with the learned potential PET-MAD, 64 runs (168 atoms): 2,931 to 5,860 s each on 4 vCPUs (AMD EPYC).", "r²SCAN relaxation, 128 runs (168 atoms): 215 to 11,271 s each on 16 vCPUs (AMD EPYC, Intel Xeon).", "HSE06 single point, 4 runs (168 atoms): 455 to 694 s each on 16 vCPUs (AMD EPYC)."]}